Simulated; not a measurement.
{"formula": "PtCu5Zn6", "space_group": "Cmmm", "property": "optical response and colour of a metal", "method": {"name": "r²SCAN", "program": "dft", "known_error": "In our tests on 21 metals, its reflectance near 633 nm missed the measured one by 4 percentage points in the median, but by 19 to 28 in copper, TiN and AuAl₂, and in an earlier test by 38 in VN."}, "notes": ["The spectrum is that of independent particles, without local fields or spin–orbit coupling. The free electrons' damping isn't calculated, but taken as 0.1 eV. The transitions between bands are smeared by 0.1 eV, and their lifetimes, which would smooth peaks and dips, are left out.", "A reflectance is a flat surface's at normal incidence, and the colour is that of its mirror reflection in daylight. They and ε are means over polarisations. The film is free-standing and has that mean ε, and the sunlight is AM1.5G. The sphere is far smaller than the wavelength, and a value for a range is a mean over photon energy. The dip is the lowest clear local minimum from 390 to 750 nm, and its place is only rough.", "r²SCAN puts the filled d bands of Cu too high, so any transitions from them begin too low, in a true metal by some tenths of an eV.", "The lowest plasmon is taken as the first energy at which ε₁ rises through zero with an ε₂ under 2, or under 5 if that zero is sharp. The strongest peak of energy loss can lie far higher. Over 8 eV ε₁ often grazes zero, so the plasmon can be many eV wide, and another zero could have counted. Its energy hasn't been tested against measurement."], "values": {"unscreened_plasma_energy_of_free_electrons_eV": 7.8, "least_unscreened_plasma_energy_over_polarisations_eV": 7.38, "polarisation_of_plasmon_and_onset": "none, as they are those of the mean ε", "lowest_plasmon_eV": 13.03, "interband_onset_eV": null, "reflectance_percent": {"450 nm": 46, "550 nm": 73, "633 nm": 89, "650 nm": 90}, "permittivity_at_633_nm": {"ε1": -15, "ε2": 3.6}, "dip_in_reflectance": {"wavelength_nm": 480, "reflectance_percent": 43}, "interband_ε2": {"0.5 eV": 127, "0.75 eV": 44, "1 eV": 18, "1.25 eV": 8.8, "1.5 eV": 5.1, "2 eV": 2.8, "3 eV": 9.6, "5 eV": 6.3}, "plasmonic_quality_−ε1/ε2_at_633_nm": 4.2, "colour_CIELAB": {"L*": 88, "a*": 9, "b*": 25, "C*": 27}, "sunlight_absorbed_by_an_opaque_piece_percent": 19, "daylight_through_a_10_nm_film_percent": 55, "width_of_hyperbolic_range_eV": 0.0, "absorption_of_a_small_sphere_in_water_um2_per_um3": {"400 to 700 nm": 27, "700 to 1350 nm": 0.94}, "mean_interband_ε2_from_800_to_2500_nm": 31}, "structure": {"cell": {"a": 3.933, "b": 11.829, "c": 6.606}, "sites": [["Pt", "2a", 0, 0, 0], ["Cu", "2d", 0, 0, 0.5], ["Cu", "4i", 0, 0.3307, 0], ["Cu", "4j", 0, 0.3317, 0.5], ["Zn", "4l", 0, 0.5, 0.2587], ["Zn", "8n", 0, 0.1684, 0.2543]], "relaxed_in": "r²SCAN", "starting_structure": "a calculated one from the Alexandria database"}, "ground_state": {"method": "r²SCAN", "program": "dft", "energy_above_hull_meV_per_atom": 17, "magnetic_order": "none"}, "notes_on_the_results": {"notes": ["The free electrons' plasma energy is 7.80 eV (8.1 along a, 7.4 along b and 7.9 along c). With the transitions between bands, the lowest plasmon lies at 13.03 eV, where the mean ε₁ rises through zero and ε₂, with the free electrons' part, is 1.4.", "Up to 8 eV, the mean ε₂ of the transitions between bands has a local peak of 9.6 at 3.1 eV. It is already over 1 at 0.3 eV, the lowest energy that is looked at, so no onset is given. A clear window, in which it stays under 1 just above the plasmon, is looked for only where the plasmon lies under 5 eV.", "Between 0.5 and 5 eV, a small sphere of it in water absorbs with its most prominent peak at 2.36 eV, where its cross-section for each volume is 53 μm² per μm³ and ε is −4.5 + 4.1i for the polarisation that absorbs most. By 5 eV that cross-section has risen further, to 84. The sphere's plasmon needs ε₁ near −3.5 and a small ε₂.", "The remaining notes are on the crystal's structure and ground state.", "The crystal's relaxation began in space group P-1 with 12 atoms in the primitive cell, and ended within 0.03 Å of the higher symmetry of space group Cmmm."]}, "run_times": {"this_property": ["r²SCAN single point with independent-particle optics (12 atoms, 384 k-points, 149 bands, k·p interpolation between the k-points): 4.0 min on 4 vCPUs (Intel Xeon)."]}}